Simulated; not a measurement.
{"formula": "NbBr5", "space_group": "P-1", "property": "the gap in a hybrid that is tuned to an exact condition in this crystal", "method": {"name": "an optimally tuned hybrid, starting from the crystal as relaxed in r²SCAN+rVV10", "program": "Our DFT code; Quantum ESPRESSO 7.5 and the patched development version 8.0dev_s227 for the tuning; Wannier90 4.0.3", "run_in": "an optimally tuned hybrid with spin–orbit coupling", "in_general": "It is a PBE-based variant of Wing et al.'s hybrid (arXiv:2012.03278). Exact exchange has a share 1/ε∞ at long range. At short range it is tuned until removing an electron from a valence Wannier function costs its level's depth. Elements beyond Ni bring spin–orbit coupling. On 16 simple solids' measured cells, ours missed measured gaps by 0.13 eV on average, 0.4 at worst, allowing for omitted zero-point motion. Quantum ESPRESSO gives the energies, Wannier90 the function, pydefect the images' term and our DFT code the bands. Our own scripts find the share and the function's level and spread, and take spin–orbit coupling and off-mesh edges from a simpler hybrid.", "caveats": ["With r²SCAN's permittivity in place of a hybrid's, this version's gaps lay 0.1 eV under the published method's on average in 16 solids, and 0.3 eV under at most."]}, "notes": ["The crystal as relaxed in r²SCAN+rVV10 was calculated, with no atom moved, in a hybrid based on PBE whose share of exact exchange changes smoothly with the distance between electrons, from one value to another, and is half-way at 1.3 Å. That distance, set by a range parameter of 0.2 per bohr, is held fixed. Quantum ESPRESSO and Wannier90 tuned the share, and our DFT code gave the bands.", "The share at short range was tuned on a Wannier function of the topmost isolated valence bands (15 per formula unit), the one whose mean level was highest in a first trial. Its centre is at Br, and its spread is 1.99 Å²."], "structure": {"cell": {"a": 6.485, "b": 7.067, "c": 9.614, "alpha": 108.93, "beta": 90.89, "gamma": 116.15}, "sites": [["Nb", "2i", 0.1073, 0.2225, 0.2236], ["Br", "2i", 0.0763, 0.8139, 0.5621], ["Br", "2i", 0.1236, 0.6156, 0.8516], ["Br", "2i", 0.2479, 0.1873, 0.9547], ["Br", "2i", 0.3105, 0.0051, 0.2484], ["Br", "2i", 0.4559, 0.5861, 0.3348]], "relaxed_in": "r²SCAN+rVV10", "starting_structure": "a measured one from the Crystallography Open Database"}, "values": {"band_gap_by_the_optimally_tuned_hybrid_in_eV": 3.01, "excess_of_the_least_direct_gap_over_the_band_gap_by_the_optimally_tuned_hybrid_in_eV": 0.1, "tuned_share_of_exact_exchange_at_short_range_in_%": 34.2, "spread_of_the_Wannier_function_that_it's_tuned_on_in_Å²": 1.99}, "notes_on_the_results": {"notes": ["At long range the share is 20.4%, the inverse of the electronic permittivity, which by perturbation theory in r²SCAN is 4.90, the mean of the principal values 4.61, 4.87 and 5.24.", "In exact theory, taking an electron out of the highest filled level costs just that level's depth. A solid's bands are too spread out to show whether a hybrid obeys this, so it is asked of the function. In a cell of 36 atoms, with 0.41 eV added for the hole's periodic images, taking the electron out cost 0.13 eV more than the depth at a share of 28%, and 0.02 eV more than the depth at a share of 33%. A straight line through those gives the tuned share, 34.2%. An error of a tenth in the images' term would move that by 1.9 points.", "Band gap in the tuned hybrid, with spin–orbit coupling: 3.01 eV, indirect, from Γ to a point near k = (0.28, 0.19, −0.35). The least direct gap is 3.11 eV, at Γ. Without the coupling the band gap is 3.16 eV. The change that the coupling makes was found on a coarser k-mesh. Here k is in the reciprocal axes of the conventional cell."]}, "run_times": {"this_calculation": ["Our DFT code, r²SCAN DFPT permittivity and Born charges with their ground state (12 atoms, 48 k-points, further k-points of its own for the field's response): 23 s on 16 vCPUs (AMD EPYC).", "pydefect, image-charge correction: 2 s on 4 vCPUs (Intel Xeon).", "Our DFT code, PBE-based global hybrid single point with band energies (12 atoms, 32 k-points, bands at 4 k-points): 2.2 min on 32 vCPUs (Intel Xeon).", "Our DFT code, PBE-based global hybrid single point with band energies (12 atoms, 12 k-points, bands at 10 k-points): 94 s on 16 vCPUs (AMD EPYC).", "Our DFT code, range-separated hybrid single point (12 atoms, 32 k-points): 92 s on 32 vCPUs (Intel Xeon).", "Our DFT code, range-separated hybrid single point (12 atoms, 12 k-points): 28 s on 16 vCPUs (AMD EPYC).", "Our DFT code, r²SCAN+SOC single point with band energies (12 atoms, 18 k-points, with a search for the band edges over many further k-points): 10 s on 16 vCPUs (Intel Xeon).", "Our DFT code, PBE-based global hybrid+SOC single point with band energies (12 atoms, 12 k-points, bands at 4 k-points): 10 min on 16 vCPUs (AMD EPYC)."]}}